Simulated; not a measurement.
{"formula": "WFe22B6", "space_group": "F-43m", "property": "plasma frequency and Fermi velocity", "method": {"name": "r²SCAN", "program": "The DFT code and BoltzTraP2 26.3.1", "known_error": "In our tests on 28 metals, its plasma frequencies missed the measured ones by 13% in the median and were mostly too high, most of all in the magnets Fe and FeSn, at 1.7 and 2.6 times the measured."}, "notes": ["BoltzTraP2 interpolated the bands from 1059 irreducible k-points. The sums over the Fermi surface are at 300 K, without spin–orbit coupling. The plasma frequency is Drude's, unscreened. All electrons are taken to have one mean free path λ, which isn't calculated. Correlations that make electrons heavier are left out.", "These are the figures of the magnetic order that is given, and can change much with that order.", "The remaining notes are on the crystal's structure and ground state.", "r²SCAN puts the magnetic metals Cr, Fe and Co too low in energy beside many of their compounds, so one that has been made can seem unstable, most of all where that element is among its competing phases.", "r²SCAN can give a metal moments that are too large, or that the real one lacks, and can choose the wrong order."], "values": {"plasma_frequency_eV": 2.77, "rms_fermi_velocity_1e5_m_per_s": 2.29, "resistivity_times_mean_free_path_1e-16_ohm_m2": 19.8, "spin_polarisation_of_current_percent": 78}, "structure": {"cell": {"a": 10.663}, "sites": [["W", "4a", 0, 0, 0], ["Fe", "4b", 0.5, 0.5, 0.5], ["Fe", "4c", 0.25, 0.25, 0.25], ["Fe", "16e", 0.6343, 0.6343, 0.6343], ["Fe", "16e", 0.8686, 0.8686, 0.8686], ["Fe", "48h", 0.078, 0.078, 0.2506], ["B", "24g", 0.5254, 0.25, 0.25]], "relaxed_in": "r²SCAN", "starting_structure": "a calculated one from the Materials Project"}, "ground_state": {"method": "r²SCAN", "program": "dft", "energy_above_hull_meV_per_atom": 43, "magnetic_order": "ferrimagnetic"}, "notes_on_the_results": {"notes": ["The mean plasma frequency is 2.61 eV for the majority spin and 0.92 eV for the minority spin, which add in squares. In these sums the two spins have 0.20 and 0.38 states per eV and atom, with root-mean-square velocities of 3.67 and 0.94 × 10⁵ m/s. With one relaxation time, the current's spin polarisation is 78%, in favour of the majority spin."]}, "run_times": {"this_property": ["r²SCAN single point with band energies, 23 runs (29 atoms, 7×7×7 k-mesh, spin-polarised): from 40 s (bands at 16 k-points) to 4.1 min (bands at 160 k-points) on 16 vCPUs, summing to 62 min.", "BoltzTraP2, band interpolation and Boltzmann transport, 6 runs (29 atoms): from 8 s (21 bands, 16 irreducible k-points) to 45 s (23 bands, 1,059 irreducible k-points) on 4 vCPUs (AMD EPYC), summing to 94 s.", "Together these used 17 vCPU-hours."]}}